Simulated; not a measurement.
{"formula": "Sr3CoN3", "space_group": "P6_3/m", "property": "electronic permittivity and Born charges", "method": {"name": "HSE06 perturbation theory, with the ions held, on the structure from r²SCAN, in its magnetic order and averaged over that order's domains", "program": "dft", "known_error": "In our tests of HSE06 on 15 magnetic insulators, beside four in which it gave no value or didn't finish, the electronic permittivity was typically 6% from the measured one, and no crystal's mean error was much over 10%, except in two compounds of Eu, whose values were 20 and 51% too high."}, "notes": ["The indices and the reflectance, at normal incidence, hold well below the gap and above the vibrations, and the polarisability is by Clausius and Mossotti's relation. A single permittivity is a mean over directions, and the single index and the reflectance follow from the mean electronic permittivity. The principal indices are listed lowest first, and the birefringence is their spread.", "Tensors have x along a and y in the plane of a and b, and a Born tensor is that of the atom at its site's listed position, with a row for each direction of the field.", "The structure's stability wasn't tested in HSE06.", "The remaining notes are on the crystal's structure and ground state.", "r²SCAN can choose the wrong magnetic order, or give one to a crystal that really has none."], "caution": "Some of these results are doubtful; see the notes after them.", "structure": {"cell": {"a": 7.611, "c": 5.277}, "sites": [["Sr", "6h", 0.3649, 0.0777, 0.25], ["Co", "2c", "1/3", "2/3", 0.25], ["N", "6h", 0.1097, 0.6941, 0.25]], "relaxed_in": "r²SCAN", "starting_structure": "a calculated one from the Materials Project"}, "values": {"electronic_permittivity": 6.52, "refractive_index": 2.55, "principal_refractive_indices": [2.142, 2.737, 2.737], "birefringence": 0.595, "reflectance_below_the_gap": 0.191, "electronic_polarisability_Å3_per_formula_unit": 20.5, "electronic_permittivity_tensor": [[7.49, 0, 0], [0, 7.49, 0], [0, 0, 4.59]], "born_charges_e": [{"site": "Sr", "mean": 2.34, "tensor": [[1.68, -0.7, 0], [-0.77, 2.87, 0], [0, 0, 2.46]]}, {"site": "Co", "mean": 0.81, "tensor": [[1.76, 0.11, 0], [-0.11, 1.76, 0], [0, 0, -1.08]]}, {"site": "N", "mean": -2.61, "tensor": [[-3.51, -0.36, 0], [-0.22, -2.21, 0], [0, 0, -2.1]]}]}, "ground_state": {"method": "r²SCAN", "program": "dft", "energy_above_hull_meV_per_atom": 0, "magnetic_order": "antiferromagnetic", "kind_of_order_is_decided_in_this_method": false}, "notes_on_the_results": {"notes": ["Those differ slightly, which adds to the error of any difference between the runs, and can by itself fail a check.", "The field's first k-mesh was too coarse, so HSE06's response is from a finer one.", "Where the gap without exact exchange is narrow or closed, as it is here, HSE06's electronic permittivity can be far off.", "The remaining notes are on the crystal's structure and ground state.", "The magnetic order is undecided, since the states that were compared may fill their orbitals differently.", "Calculated moments can open a gap as narrow as this crystal's in one that is really a metal, as r²SCAN's do in TaSe₂, though a real gap may also be wider."]}, "run_times": {"this_property": ["HSE06 single point (28 atoms, 18 k-points, spin-polarised): 77 s on 16 vCPUs (AMD EPYC).", "HSE06 DFPT permittivity and Born charges with their ground state (28 atoms, 18 k-points, spin-polarised): 99 min on 32 vCPUs (AMD EPYC).", "PBEsol+U single point, 4 runs (28 atoms, 24 k-points, spin-polarised): 23 to 30 s each on 4 vCPUs (AMD EPYC), summing to 1.8 min.", "PBEsol+U single point (28 atoms, 80 k-points, spin-polarised): 21 s on 16 vCPUs (AMD EPYC).", "PBEsol+U search for the lowest filling of the orbitals (28 atoms, 6 k-points, spin-polarised, light settings): 14 s on 4 vCPUs (AMD EPYC).", "PBEsol+U single point with band energies, 2 runs (28 atoms, 80 k-points, spin-polarised): 40 s (bands at 37 k-points) and 78 s (bands at 100 k-points) on 16 vCPUs (AMD EPYC).", "HSE06 DFPT permittivity and Born charges with their ground state (28 atoms, 72 k-points, further k-points of its own for the field's response, spin-polarised): 59 min on 32 vCPUs (AMD EPYC).", "Together these used 85 vCPU-hours."]}}